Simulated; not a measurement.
{"formula": "NaTl2PS4", "space_group": "I-42m", "property": "relaxed structure and formation energy", "method": {"name": "r²SCAN+rVV10", "program": "our DFT code"}, "notes": ["The values with spin–orbit coupling rest on a further run, with no atom moved. All the others leave it out. In our tests on six compounds, our DFT code and VASP differed by 0.01 eV per atom on average in the coupling's effect on the formation energy.", "The hull is built from a list of measured and predicted phases of these elements, in the same method. Most of those were relaxed by a learned potential and then loosely by DFT, which in a few left the potential's cell as it was.", "Without spin–orbit coupling, which lowers free atoms of Tl, Pb, Bi and Po, the cohesive energy is too high.", "The formation energy is relative to bcc Na, hcp Tl, black P (measured enthalpies usually start from red P or else from white P, which lies higher) and orthorhombic S₈.", "Our list of phases has no other structure of this formula, so none was compared.", "The gap in r²SCAN+rVV10 is typically 20 to 30% too narrow, by our tests.", "With spin–orbit coupling a gap in r²SCAN+rVV10 is usually too narrow, so it needn't be nearer the real one than the gap without."], "values": {"formation_energy_eV_per_atom": -0.665, "energy_above_hull_meV_per_atom": 30, "cohesive_energy_eV_per_atom": 3.38, "band_gap_eV": 1.65, "gap_is_direct": false, "least_direct_gap_eV": 1.7, "density_g_per_cm3": 4.96, "volume_Å3_per_atom": 24.72, "magnetic_order": "none", "formation_energy_with_spin_orbit_eV_per_atom": -0.627, "band_gap_with_spin_orbit_eV": 1.41, "least_direct_gap_with_spin_orbit_eV": 1.46, "dimensions_of_bonding": 3, "is_polar": false, "nearest_neighbours_Å": {"P–S": 2.06, "Na–S": 2.75, "Tl–S": 3.13}, "neighbours": {"Na": "4 S at 2.75 Å and 4 Tl at 3.81 Å", "Tl": "8 S (4 at 3.13 and 4 at 3.62 Å), 2 Tl at 3.40 Å and 2 Na at 3.81 Å", "P": "4 S at 2.06 Å", "S": "1 P at 2.06 Å, 1 Na at 2.75 Å and 4 Tl (2 at 3.13 and 2 at 3.62 Å)"}, "shortest_distances_of_other_pairs_Å": {"Tl–P": 3.81}, "lowest_mixture_of_other_formulas": [{"formula": "Tl3PS4", "space_group": "Pnma", "share_of_atoms": 0.667, "formation_energy_eV_per_atom": -0.512, "structure_is_from": "the Materials Project"}, {"formula": "Na3PS4", "space_group": "P-42_1c", "share_of_atoms": 0.333, "formation_energy_eV_per_atom": -1.061, "structure_is_from": "the Materials Project"}], "energy_above_that_mixture_meV_per_atom": 30}, "structure": {"cell": {"a": 7.629, "c": 6.797}, "sites": [["Na", "2a", 0, 0, 0], ["Tl", "4c", 0, 0.5, 0], ["P", "2b", 0, 0, 0.5], ["S", "8i", 0.1547, 0.1547, 0.3223]], "relaxed_in": "r²SCAN+rVV10", "before_relaxation": {"source": "a calculated one, made by putting other elements into a structure from the Materials Project or the Crystallography Open Database and relaxing it with the learned potential PET-OMat", "space_group": "P-42_1c", "cell": {"a": 7.813, "c": 6.98}, "sites": [["Na", "2a", 0, 0, 0], ["Tl", "4d", 0, 0.5, 0.0388], ["P", "2b", 0, 0, 0.5], ["S", "8e", 0.1442, 0.1593, 0.3265]]}}, "notes_on_the_results": {"notes": ["DFT reaches this structure both by itself and after a learned potential has taken the relaxation's first steps. No distortion of lower symmetry was looked for, except any that an order of spins or orbitals brings, so the crystal may be unstable against one.", "The crystal's relaxation began in space group P-42_1c with 16 atoms in the primitive cell, and ended within 0.03 Å of the higher symmetry of space group I-42m.", "Through its 4 S, Na shares edges with 4 Tl and 2 P, and corners with 8 Tl. Through its 8 S, Tl shares faces with 2 Tl, edges with 2 Na, 4 Tl and 2 P, and corners with 4 Na, 8 Tl and 4 P. Through its 4 S, P shares edges with 2 Na and 4 Tl, and corners with 8 Tl.", "No moments survive from a start with parallel spins.", "The band gap is indirect, from a point near k = (0, 0, 0.75) to the zone-boundary point k = (1, 0, 0). At their nearest, the two edges' k-points lie 0.23 Å⁻¹ apart. The least direct gap lies at the zone-boundary point k = (1, 0, 0). Here k is in the reciprocal axes of the conventional cell."], "on_the_method": {"known_error": "On compounds with a large volume per atom in our tests, it missed measured formation enthalpies by 0.06 eV per atom and volumes by 1.7% on average. Its competing phases and elements may have used any of our builds. Put on one zero, their energies agreed within 0.13 meV per atom in nine of ten, but about one magnetic run in fifty ended in another state."}}, "run_times": {"relaxation_and_ground_state": ["The learned potential PET-MAD, first guess at the structure, which DFT may not use (16 atoms): 11 s on 4 vCPUs (AMD EPYC).", "Our DFT code, r²SCAN+rVV10 single point, 4 runs: from 7 s (8 atoms, 3×3×3 k-mesh) to 25 s (16 atoms, 24 k-points, spin-polarised) on 4 vCPUs, summing to 67 s.", "Our DFT code, r²SCAN+rVV10 relaxation, 4 runs: from 8 s (16 atoms, 3×3×3 k-mesh, 5 steps) to 30 s (16 atoms, 36 k-points, 12 steps) on 16 vCPUs (Intel Xeon), summing to 67 s.", "Our DFT code, r²SCAN+rVV10 relaxation, 2 runs: 13 s (8 atoms, 45 k-points, 5 steps) and 20 s (16 atoms, 3×3×3 k-mesh, 3 steps) on 4 vCPUs.", "Our DFT code, r²SCAN+rVV10 single point with band energies, 2 runs (8 atoms, 45 k-points): 10 s (bands at 16 k-points) and 17 s (bands at 37 k-points) on 4 vCPUs (AMD EPYC).", "Our DFT code, r²SCAN+rVV10+SOC single point with band energies (8 atoms, 3×3×3 k-mesh, bands at 9 k-points): 16 s on 4 vCPUs (AMD EPYC).", "Our DFT code, r²SCAN+rVV10+SOC single point with band energies (8 atoms, 3×3×3 k-mesh, with a search for the band edges over many further k-points): 8 s on 16 vCPUs (Intel Xeon).", "Together these used 30 vCPU-minutes."]}}